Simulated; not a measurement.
{"formula": "CoRu3", "space_group": "Pmmn", "property": "magnetocrystalline anisotropy and orbital moments", "method": {"name": "r²SCAN with spin–orbit coupling, in the projected form, by second variation, summed by tetrahedra", "program": "dft", "known_error": "On 20 ferromagnetic metals in our tests, given their measured structures and orders, it had the measured easy direction for 16 and the anisotropy constant within a factor of two for 10, but another order can reverse its sign. r²SCAN has no unique form for spins that can tilt. On 60 random magnets with small cells, in the DFT code but with smearing, older PAW data and coarser k-meshes, the spin–orbit part in its multicollinear form, which we trust less, differed from the projected form's by a median of 21%, and had the other sign for 6. In the projected form, second variation came within 10% of self-consistent runs for 56 of the 58 of those that had both."}, "notes": ["In the calculated order, spins are opposed in half of the Co–Co pairs at 3.69 Å and in all at 4.19 Å. The real crystal's pattern can be another.", "The anisotropy is for 0 K, and includes the dipolar energy. We haven't tested the orbital moments against measurements.", "An element's sites are numbered as they come in the structure.", "The remaining notes are on the crystal's structure and ground state.", "r²SCAN puts the magnetic metals Cr, Fe and Co too low in energy beside many of their compounds, so one that has been made can seem unstable, most of all where that element is among its competing phases.", "r²SCAN can give a metal moments that are too large, or that the real one lacks, and can choose the wrong order."], "values": {"anisotropy_constant_MJ_per_m3": 0.43, "anisotropy_energy_meV_per_magnetic_atom": 0.14, "easy_axis": "[1 0.31 0]", "hard_axis": "c", "direction_is_clear_of_the_k_point_error": true, "orbital_moments_μB": {"spins along [1 0.31 0]": {"Co": 0.07, "Ru2": -0.002}, "spins along [1 −2 0]": {"Co": 0.065, "Ru2": -0.002}}}, "structure": {"origin_choice": 2, "cell": {"a": 4.189, "b": 5.3, "c": 4.617}, "sites": [["Co", "2a", 0.25, 0.25, 0.1615], ["Ru", "2b", 0.25, 0.75, 0.1577], ["Ru", "4e", 0.25, 0.5028, 0.6694]], "relaxed_in": "r²SCAN", "starting_structure": "a calculated one from the Alexandria database"}, "ground_state": {"method": "r²SCAN", "program": "dft", "energy_above_hull_meV_per_atom": 123, "magnetic_order": "antiferromagnetic"}, "notes_on_the_results": {"notes": ["Spin–orbit coupling is added to the collinear state by second variation. In r²SCAN the spin moments within atomic spheres are Co ±1.50, Ru2 ±0.08 μB.", "The easiest direction is [1 0.31 0]. Spins along [1 −2 0] cost 0.139 meV per magnetic atom more, and along c, the hardest, 0.270. The barrier between the first two is K = 0.43 MJ/m³, to within about 0.04 from the k-points and how they are summed. The order has less symmetry than the crystal, and these directions are for one of its domains.", "In meV per magnetic atom, the energy along [1 −2 0] less that along [1 0.31 0] is made of +0.121 from spin–orbit coupling in second variation with smearing, +0.011 from removing the smearing and +0.007 from the dipolar fields between the atoms (without a sample's shape). Half the change in each element's spin–orbit energy is Co −0.057, Ru +0.169. That splits what two elements cause together equally between them, and would add up to the first part if second order were exact.", "Orbital moments are means over a site's atoms, projected on orthogonalised (Löwdin) atomic orbitals, in second variation, and positive where parallel to the atom's spin.", "The dipolar part is summed over the spin density of the run without spin–orbit coupling. It leaves out each atom's field on itself, taking an atom to be all the points that lie nearest to it.", "In its projected form, r²SCAN sees the spin density only along the direction that is being tested, so a tilt of the spins away from that direction has no exchange field.", "The finest k-mesh has 1,536 points. The directions' energies are summed on it by tetrahedra, which have no smearing but converge more slowly with the k-mesh. The density, the spin and orbital moments and the elements' shares have a Gaussian smearing of 0.1 eV. The PAW data and the cutoff, of 561 eV, are the defaults of the DFT code."]}, "run_times": {"this_property": ["r²SCAN single point (16 atoms, 192 k-points, spin-polarised): 64 s on 8 vCPUs (Intel Xeon).", "NumPy and SciPy, dipolar sum over the spin density: 9 s on 8 vCPUs (Intel Xeon).", "r²SCAN single point with force-theorem magnetic anisotropy, continued from the converged state (16 atoms, 192 k-points, 1,536-point k-mesh for the non-self-consistent bands, spin-polarised): 12 min on 8 vCPUs (Intel Xeon).", "Together these used 1.7 vCPU-hours."]}}